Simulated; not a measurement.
{"formula": "BiAsN", "space_group": "Cm", "property": "refractive index and optical absorption", "method": {"name": "r²SCAN+rVV10 by independent particles, moved to HSE06's gap, without excitons, local fields, phonons or spin–orbit coupling", "program": "dft", "known_error": "In our test on PbTe, whose gap spin–orbit coupling nearly closes, this method falsely made it a solar cell of 28% efficiency."}, "notes": ["Local fields would lower the index and the absorption most for light polarised perpendicular to its layers. In our tests on four layered semiconductors, that index less the one within the layers was 0.2 to 0.6 too high, so a large birefringence may be half the real one, and a small one many times too small or of the wrong sign. If p, d or f levels of Bi form a band edge, spin–orbit coupling mixes them, which can brighten a weak or forbidden transition, though not one that parity forbids, and can shrink the spread between polarisations.", "The remaining notes are on the crystal's structure and ground state.", "The ground state's two gaps alone don't show whether spin–orbit coupling has inverted the bands.", "Without spin–orbit coupling, the gap in r²SCAN+rVV10 of a compound of Pb, Bi or Po can be far wider than the real one, as it is in PbTe and Bi₂Te₃."], "caution": "Some of these results are doubtful; see the notes after them.", "structure": {"cell": {"a": 6.876, "b": 3.976, "c": 13.144, "beta": 103.86}, "sites": [["Bi", "2a", 0, 0, 0], ["Bi", "2a", 0.1296, 0, 0.5558], ["As", "2a", 0.2786, 0, 0.8801], ["As", "2a", 0.5181, 0, 0.676], ["N", "2a", 0.4049, 0, 0.3014], ["N", "2a", 0.5116, 0, 0.2515]], "relaxed_in": "r²SCAN+rVV10", "starting_structure": "a calculated one from the Alexandria database"}, "values": {"refractive_index_at_long_wavelengths": 3.35, "electronic_permittivity": 11.2, "refractive_index_at_589_nm": 3.8, "refractive_index_at_589_nm_by_polarisation": {"perpendicular to the ab plane": 3.03, "along a": 4.11, "along b": 4.17}, "birefringence_at_long_wavelengths": 0.687, "birefringence_at_589_nm": 1.139, "abbe_number": null, "onset_of_direct_absorption_at_1_per_μm_eV": 1.41, "onset_above_band_gap_eV": 0.8, "onset_of_direct_absorption_at_10_per_μm_eV": 1.6, "direct_absorption_at_589_nm_per_μm": 18, "efficiency_of_an_ideal_solar_cell_0.5_μm_thick_by_direct_absorption_percent": 11.3}, "ground_state": {"method": "r²SCAN+rVV10", "program": "dft", "energy_above_hull_meV_per_atom": 101, "magnetic_order": "none"}, "notes_on_the_results": {"notes": ["Spin–orbit coupling takes much of HSE06's least direct gap, so this spectrum, which lacks it, may be far from the real one.", "Every transition is moved up by 0.22 eV, which makes the least direct gap 1.09 eV, as in HSE06. The band gap in HSE06 is 0.61 eV, and without phonons nothing is absorbed between the two.", "The transition across r²SCAN+rVV10's least direct gap, at Γ, is weak: its Kane energy 2|p|²/m is 0.47 eV, as a mean over polarisations. The first transition at that point whose mean Kane energy is 1 eV or more lies 0.37 eV higher.", "Direct absorption that is under 1 per μm, but can still matter in a thick piece, begins at the least direct gap of 1.09 eV.", "Some polarisation reaches 1 per μm at 1.12 eV, and at 1.46 eV all of them do, a spread of 0.34 eV. The first polarisation lies perpendicular to the ab plane and the last along b, 90° apart.", "Up to 8 eV, the mean ε₂, smoothed by 0.1 eV, has peaks of 7.8 at 1.8 eV and 18 at 3.2 eV.", "Light of 589 nm lies above the direct gap, so the index there is the real part of a complex one, which we haven't tested and which can change fast with the wavelength. The mean index rises by 0.7651 from 656 to 486 nm, for an Abbe number of 3.7, which doesn't count, since the crystal absorbs at or near those wavelengths.", "Sunlight (AM1.5G) offers 61.9 mA/cm² above the band gap of 0.61 eV, of which a film 500 nm thick on a mirror, with no reflection at its front, absorbs 37.4 by direct transitions. With only the radiative loss of a perfect absorber with that gap, a film's efficiency would be 11.3%. With so indirect a gap a real film also absorbs with a phonon's help, as silicon does, and could be far more efficient.", "Spin–orbit coupling, which is left out, narrows the least direct gap by 0.45 eV, and may move the onsets by as much. A solar cell's efficiency could be far from this one.", "Spin–orbit coupling may invert these bands, which would make this spectrum's edge false.", "The onsets share the error of HSE06's gap. In our tests on 27 semiconductors to which it gave under 1 eV, HSE06 missed the measured gap by 0.2 eV on average.", "The remaining notes are on the crystal's structure and ground state.", "The crystal's relaxation moved far from the starting structure."]}, "run_times": {"this_property": ["HSE06 single point with band energies (6 atoms, 98 k-points, bands at 9 k-points): 22 s on 16 vCPUs (AMD EPYC).", "r²SCAN+rVV10 single point with independent-particle optics (6 atoms, 189 k-points, 67 bands, k·p interpolation between the k-points): 49 s on 4 vCPUs (AMD EPYC).", "r²SCAN+rVV10 single point with independent-particle optics (6 atoms, 189 k-points, 1 k-point for the optics, 11 empty bands): 47 s on 4 vCPUs (AMD EPYC).", "Together these used 12 vCPU-minutes."]}}